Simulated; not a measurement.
{"formula": "Sc4IrPd3", "space_group": "P4/mmm", "property": "plasma frequency and Fermi velocity", "method": {"name": "r²SCAN", "program": "The DFT code and BoltzTraP2 26.3.1", "known_error": "In our tests on 28 metals, its plasma frequencies missed the measured ones by 13% in the median and were mostly too high, most of all in the magnets Fe and FeSn, at 1.7 and 2.6 times the measured."}, "notes": ["BoltzTraP2 interpolated the bands from 360 irreducible k-points. The sums over the Fermi surface are at 300 K, without spin–orbit coupling. The plasma frequency is Drude's, unscreened. All electrons are taken to have one mean free path λ, which isn't calculated. Correlations that make electrons heavier are left out.", "These are the figures of the magnetic order that is given, and can change much with that order."], "caution": "The crystal's structure or ground state is in some doubt; see the notes after the results.", "structure": {"cell": {"a": 3.239, "c": 13.363}, "sites": [["Sc", "2g", 0, 0, 0.1206], ["Sc", "2g", 0, 0, 0.3738], ["Ir", "1c", 0.5, 0.5, 0], ["Pd", "1d", 0.5, 0.5, 0.5], ["Pd", "2h", 0.5, 0.5, 0.2479]], "relaxed_in": "r²SCAN", "starting_structure": "a calculated one from the Alexandria database"}, "values": {"plasma_frequency_eV": 5.38, "rms_fermi_velocity_1e5_m_per_s": 5.76, "resistivity_times_mean_free_path_1e-16_ohm_m2": 10.6, "lowest_plasma_frequency_eV": 5.33, "highest_plasma_frequency_eV": 5.4, "resistivity_times_mean_free_path_along_best_axis_1e-16_ohm_m2": 10.1, "resistivity_times_mean_free_path_along_worst_axis_1e-16_ohm_m2": 11.7, "spin_polarisation_of_current_percent": 4}, "ground_state": {"method": "r²SCAN", "program": "dft", "energy_above_hull_meV_per_atom": 11, "magnetic_order": "ferromagnetic", "kind_of_order_is_decided_in_this_method": false}, "notes_on_the_results": {"notes": ["The plasma frequency is 5.40 eV in the ab plane and 5.33 along c, with a root mean square of 5.38.", "The resistivity times λ is 10.1 × 10⁻¹⁶ Ω m² in the ab plane and 11.7 along c, with a harmonic mean of 10.6.", "The mean plasma frequency is 3.87 eV for the majority spin and 3.73 eV for the minority spin, which add in squares. In these sums the two spins have 0.32 and 0.26 states per eV and atom, with root-mean-square velocities of 5.57 and 5.98 × 10⁵ m/s. With one relaxation time, the current's spin polarisation is 4%, in favour of the majority spin.", "The remaining notes are on the crystal's structure and ground state.", "The magnetic order is undecided, since the lowest states are too close to rank with confidence. DFT often gives a metal weak moments that the real one lacks, so this one's may not be real."]}, "run_times": {"this_property": ["r²SCAN single point with band energies, 5 runs (8 atoms, 676 k-points, spin-polarised): from 13 s (bands at 70 k-points) to 27 s (bands at 320 k-points) on 16 vCPUs (AMD EPYC), summing to 98 s.", "BoltzTraP2, band interpolation and Boltzmann transport, 3 runs (8 atoms, 16 bands): from 16 s (156 irreducible k-points) to 18 s (70 irreducible k-points) on 4 vCPUs (AMD EPYC), summing to 50 s.", "Together these used 29 vCPU-minutes."]}}